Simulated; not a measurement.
{"formula": "Ba3MgTa2O9", "space_group": "P-3m1", "property": "point defect", "of": {"defect": "O vacancy", "site": ["O", "6i", 0.1719, 0.8281, 0.6752]}, "method": {"name": "DD-RSH-CAM supercell at one k-point, with the atoms held where r²SCAN left them after a search in PBEsol, and corrected for its size", "program": "VASP 6.6.1, with our DFT code for the band gap and the permittivities, and pydefect 0.10.1 for the correction", "known_error": "Seven anion vacancies' levels were 0.2 eV from measured ones on average."}, "notes": ["The remaining notes are on the crystal's structure and ground state.", "In a wide-gap oxide of Ti, V, Nb, Ta, Mo or W, the gap in r²SCAN is typically 0 to 15% below the measured edge of absorption, by our tests."], "caution": "Some of these results are doubtful; see the notes after them.", "values": {"host_band_gap_eV": 6.1, "stable_charges": [2, 1, 0], "further_charges_may_be_stable": true, "transition_levels": [{"charges": "+2/+1", "above_valence_band_eV": 4.24, "below_conduction_band_eV": 1.86}, {"charges": "+1/0", "above_valence_band_eV": 5.01, "below_conduction_band_eV": 1.09}]}, "structure": {"cell": {"a": 5.781, "c": 7.103}, "sites": [["Ba", "1a", 0, 0, 0], ["Ba", "2d", "1/3", "2/3", 0.3363], ["Mg", "1b", 0, 0, 0.5], ["Ta", "2d", "1/3", "2/3", 0.823], ["O", "3e", 0.5, 0, 0], ["O", "6i", 0.1719, 0.8281, 0.6752]], "relaxed_in": "r²SCAN", "starting_structure": "a measured one from the Crystallography Open Database"}, "ground_state": {"method": "r²SCAN", "program": "our DFT code", "energy_above_hull_meV_per_atom": 0, "magnetic_order": "none"}, "notes_on_the_results": {"notes": ["Charges from +2 to 0 were calculated, in a supercell of 90 atoms whose images lie 10.0 Å apart. There, at one mean-value k-point, away from Γ, VASP relaxed seven defect structures with PBEsol, and then, with r²SCAN, the best at each charge that the defect held. A relaxation stops, often at its first step in the second functional, once it is predicted to gain under 4 meV more in the first or 8 meV in the second, and that gain is counted. One that runs out of steps may have up to 50 meV left. The size correction (after Kumagai and Oba) uses a static permittivity of 23 to 30 by axis. Of two sites it is on the one that is lowest at a charge of +2, by 0.49 eV in PBEsol. Its other charges were started only there, and on another site its levels may differ.", "VASP then ran DD-RSH-CAM on three of the defect's structures and on the perfect cell, with the atoms held. Those are the states that were stable in r²SCAN or might become so, and the hybrid hasn't tested any other charge. The valence-band top is the perfect cell's highest level, moved by r²SCAN's step from its k-point to the true top, and the gap of 6.1 eV is DD-RSH-CAM's by our DFT code. These values leave out spin–orbit coupling, which narrows the ground state's gap by 0.09 eV. DD-RSH-CAM's share of exact exchange falls from 100% at short range to 24% at long range, which is the inverse of the crystal's electronic permittivity, and is half way between at 0.3 Å. Where a band edge is made of d levels whose shell isn't full, DD-RSH-CAM's gap can be far too wide: by 1 to 3 eV in the monoxides from MnO to NiO (Liu et al., 2020, J. Phys.: Condens. Matter 32, 015502). In our tests it is 0.7 eV too wide in TiO₂, whose shell is empty, and in LiCoO₂, whose cobalt has no moment, it is 6.5 eV where HSE06 gives 4.2.", "As the Fermi level rises through the gap, the defect's charge goes from +2 to +1, then 0. (+2/+1) lies 4.24 eV above the valence-band top and 1.86 eV below the conduction-band bottom. (+1/0) lies 5.01 eV above the valence-band top and 1.09 eV below the conduction-band bottom. No negative state was found to be stable in the gap.", "Counting from the valence-band top, the study from r²SCAN's energies, in HSE06's gap of 4.9 eV, has (+2/+1) at 3.41 eV; (+1/0) at 4.21 eV. That puts (+2/+1) 1.45 eV and (+1/0) 0.65 eV below HSE06's conduction-band bottom.", "At a charge of +2, its nearest Ta (at first 1.93 Å away) moves about 0.25 Å outwards, and its nearest Mg (at first 2.12 Å away) moves about 0.2 Å outwards. At a charge of +1, with one unpaired electron and 44% of the atoms' spin on one Ta, its nearest Ta (at first 1.93 Å away) moves about 0.15 Å outwards, and its nearest Mg (at first 2.12 Å away) moves about 0.15 Å outwards. At a charge of 0, its nearest Ta (at first 1.93 Å away) moves about 0.05 Å outwards, and its nearest Mg (at first 2.12 Å away) moves about 0.05 Å outwards.", "At a charge of +1, DD-RSH-CAM leaves a force of 1.1 eV/Å, net of any in the perfect cell, on an atom, so that state might gain up to some tenths of an eV by relaxing.", "No run was made at a negative charge, since the search stops where PBEsol shows no level of the defect's own for more electrons, so such a state isn't ruled out."]}, "run_times": {"this_property": ["Our DFT code, r²SCAN DFPT permittivity and Born charges with their ground state (15 atoms, 4×4×4 k-mesh, further k-points of its own for the field's response): 39 s on 4 vCPUs (AMD EPYC).", "Our DFT code, RPA@r²SCAN dielectric matrix at one q-point with its ground state (15 atoms, 9 k-points, 857 empty bands, 150 eV screening cutoff): 18 s on 16 vCPUs (AMD EPYC).", "Our DFT code, DD-RSH-CAM single point (15 atoms, 36 k-points): 32 s on 16 vCPUs (AMD EPYC).", "Our DFT code, DD-RSH-CAM's screened stand-in single point with band energies (15 atoms, 36 k-points, bands at 1 k-point): 37 s on 16 vCPUs (AMD EPYC).", "Our DFT code, r²SCAN single point (15 atoms, 4×4×4 k-mesh): 9 s on 4 vCPUs (AMD EPYC).", "Our DFT code, HSE06 single point with band energies (15 atoms, 36 k-points, bands at 1 k-point): 26 s on 16 vCPUs (AMD EPYC).", "Our DFT code, r²SCAN single point with band energies (15 atoms, 100 k-points, bands at 4 k-points): 12 s on 4 vCPUs (AMD EPYC).", "Our DFT code, r²SCAN DFPT Γ-point phonons, permittivity and Born charges with their ground state (15 atoms, 4×4×4 k-mesh, further k-points of its own for the field's response): 30 s on 16 vCPUs (AMD EPYC).", "pydefect, finite-size charge corrections, 8 runs: 2 to 3 s each on 4 vCPUs, summing to 19 s.", "Its runs, timed or not, include those on the perfect crystal, and the semilocal search for the defect's structures."]}}